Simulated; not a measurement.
{"formula": "Lu2S3", "space_group": "R-3c", "property": "spin–orbit splittings at the band edges", "method": {"name": "r²SCAN with spin–orbit coupling", "program": "dft", "known_error": "In our tests on 11 semiconductors with no atom heavier than tellurium, r²SCAN's split-off energies were typically 5% under the measured ones (in Carrier and Wei, arXiv:cond-mat/0403409), while its gaps are usually too narrow, and its spin splittings have had only one test against measurement (Sakano et al., arXiv:1205.3005)."}, "notes": ["The bands, and so the gap, were made self-consistent with spin–orbit coupling, with no atom moved.", "The crystal has an inversion, which with time reversal keeps every level twofold, so no band's spins are split.", "Coordinates of k are in the reciprocal axes of the conventional cell.", "The remaining notes are on the crystal's structure and ground state.", "A real form can lie above another if it is made at high pressure or temperature. DFT can also misrank two forms, as r²SCAN puts rutile above anatase, and hcp Co above bcc.", "The gap in r²SCAN is typically 20 to 30% too narrow, by our tests."], "values": {"r²SCAN_gap_without_the_coupling_eV": 2.86, "r²SCAN_gap_with_the_coupling_eV": 2.81, "valence_top_at": "Γ", "conduction_bottom_at": "near k = (0.31, 0.31, 0)", "valence_split_off_energy_eV": 0.13, "valence_spin_splitting_meV": 0, "valence_spin_splitting_coefficient_α_eV_Å": 0, "conduction_spin_splitting_meV": 0, "conduction_spin_splitting_coefficient_α_eV_Å": 0}, "measured": ["Measured: band gap 3.2 eV.", "Measured: band gap 3.44 eV (295 K, optical absorption edge)."], "structure": {"cell": {"a": 6.715, "c": 18.195}, "sites": [["Lu", "12c", 0, 0, 0.1512], ["S", "18e", 0.3045, 0, 0.25]], "relaxed_in": "r²SCAN", "starting_structure": "a calculated one from the Materials Project"}, "ground_state": {"method": "r²SCAN", "program": "dft", "energy_above_hull_meV_per_atom": 16, "magnetic_order": "none"}, "notes_on_the_results": {"notes": ["Without the coupling, the valence edge at Γ has three levels within 38 meV. With it, the second pair of levels there lies 29 meV lower than the first, and the third 147 meV lower. That fits one threefold level which the crystal field has split, with a split-off energy of 129 meV, though the levels' orbitals weren't examined.", "Without the coupling, the conduction edge isn't a threefold level that lies clear of the other bands, so it gets no split-off energy.", "The remaining notes are on the crystal's structure and ground state.", "The crystal lies 16 meV per atom above another structure of this formula, one built by analogy with a form of Sc₂S₃, in space group Fddd."]}, "run_times": {"this_property": ["r²SCAN+SOC single point with band energies (10 atoms, 50 k-points, with a search for the band edges over many further k-points): 12 s on 16 vCPUs (AMD EPYC)."]}}